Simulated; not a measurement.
{"film": "amorphous In–Ga oxide (In:Ga = 1:1)", "defect": "an oxygen vacancy", "method": "Plane-wave PAW DFT in VASP 6.6.1, with the potentials In_d, Ga_d_GW, Zn, O and H, at 450 eV, in a periodic amorphous cell of about 72 metal atoms, made self-consistent at the one k-point (¼, ¼, ¼). Each run begins with a rough one in PBEsol, which in a charged cell gives a BRMIX warning, as it starts from neutral atoms. Every run is a single point at a structure that r²SCAN relaxed in our DFT code, in a cell that a learned potential had quenched. A defect's structure is a minimum from a search about one site. It needn't be the lowest there, nor its charge the stable one. The cell has one defect for about 100 O, and a uniform background cancels any charge. Its O are matched to the perfect film's by the least movement, which also names any vacant site, and a distance from the defect is from the nearest of that site and its H. r²SCAN and LAK are meta-GGAs, and HSE06 is a screened hybrid. A quadrupole coupling, as NMR sees it, is C_Q = eQV_zz/h, where V_zz is the largest principal value in size of the electric field gradient at the nucleus, with the atoms at rest and no spin. η is that tensor's asymmetry, from 0 to 1, and near 1 the sign of C_Q means little. Q is 2.85783 for ²H, −25.58 for ¹⁷O, 772 for ¹¹⁵In, 107 for ⁷¹Ga and 122 for ⁶⁷Zn, in mb (Pyykkö, Mol. Phys. 116, 1328, 2018), the last good to 8%. The cores are frozen, so their polarisation is left out. The atoms described are any H, any hydroxyl's O, the nearest metal to any H on metal and, where electrons are trapped, the nearby metal or pair of metals whose spheres gain most s electrons in r²SCAN. Beside an H, those must also match the metals that hold the electrons in our DFT code. If that leaves no O or no metal, the most changed one is added, which is that within 4 Å whose 1s level the defect moves most, up or down. In, Ga and Zn count as bonded to O within 2.65, 2.35 and 2.5 Å, and to H within 2.45, 2.2 and 2.25, and H to O within 1.3.", "film's_making": "The film is modelled by 8 cubic, periodic and stoichiometric cells of 180 atoms, with no surface and no hydrogen of their own. A learned potential cooled each from a melt, at 10 K/ps from 1,900 to 700 K, at no pressure. r²SCAN relaxed the cells to zero pressure, though a cube keeps a shear stress of about 1 GPa, and aged them: it put a vacancy (neutral, and +2) or a proton at each O, or a hydride beside each metal atom, relaxed, undid that and relaxed again, and kept any form that was over 0.04 eV lower with no O–O or metal–metal bond. A wider search can still find lower ones. A sputtered or ALD film isn't made so, and its structure may differ.", "known_errors": "Against PySCF's r²SCAN with all electrons in 11 small molecules, the gradients at In, Ga and Zn were on average 10 to 12% too small with the usual potentials, and 2 to 4% with semicore ones, which free the next s and p shells. With either they were about 4% too small at O, and 3% too large at H. In four cells of amorphous InGaZnO₄, semicore potentials raised In's by 10%, Ga's by 9% and Zn's by 4%. No value here is corrected for that. In five defects' cells with the usual potentials, a cutoff of 600 eV or four k-points moved an element's in r²SCAN by under 1% on average. No larger cell was tried, and no second code has repeated a film.", "lab_check": "Against seven measured couplings of Zn, Ga and O in crystalline oxides and hydroxides, r²SCAN's median miss was 20%, which misses our bar of 15%, LAK's 20% and HSE06's 18%. r²SCAN's were 20 to 26% too small at three Ga, 43% at the one Zn, and up to 17% too large at three O. With semicore potentials, which we tried afterwards, its median miss was 18%. We found none at In or H, or in a film.", "series": "Quadrupole couplings: oxygen vacancies in amorphous In–Ga oxide (In:Ga = 1:1)", "cell": {"name": "cell 5, site 122", "atoms_with_no_defect": "In36 Ga36 O108", "side_Å": 13.21, "film's_density_g/cm³": 6.02}, "charge": "0", "metals_about_the_vacant_site_in_the_perfect_film": "In2Ga2", "atoms_within_4_Å_of_the_defect_or_described_below,_by_their_numbers_in_this_cell,_xyz_in_Å": "the vacant site: 0.00 0.00 0.00; In 32: 1.76 0.43 0.74; Ga 45: 0.36 -1.21 -1.61; O 84: -1.02 -0.02 -2.10; Ga 66: -1.41 1.56 -1.06; In 25: -2.14 0.27 1.89; O 152: 0.79 -2.72 -0.45; O 86: -0.47 2.86 -0.12; O 76: -0.64 1.53 2.53; O 81: -2.68 1.42 0.28; O 95: 1.90 -0.59 -2.40; O 116: -1.56 -1.68 2.13; O 125: 2.47 1.83 -0.79; In 15: -0.84 -3.17 0.92; O 154: 3.25 -1.26 0.44; O 87: 1.86 -0.14 3.07; Ga 42: 2.43 1.18 -2.46; O 161: -2.36 -2.91 -0.62; O 88: 1.11 -2.98 2.12; Ga 64: 2.45 -2.89 0.61; O 137: -0.19 -2.73 -2.71", "about_this_form": ["In r²SCAN this form's highest filled level lies 0.3 to 0.7 eV under the conduction edge. "], "nuclei": [{"nucleus": "¹⁷O of atom 84", "is": "the most changed O within 4 Å", "neighbours_(and_how_many_O_each_metal_has)": "Ga at 1.89 Å (4 O), Ga at 1.93 Å (4 O), Ga at 1.94 Å (4 O)", "from_the_defect_Å": 2.34, "in_the_perfect_film": "Ga at 1.84 Å (4 O), Ga at 1.87 Å (5 O), Ga at 2.01 Å (5 O)", "moved_from_there_Å": 0.21, "in_the_perfect_film_in_r²SCAN": {"C_Q_MHz": 5.14, "η": 0.65}, "C_Q_MHz": {"r²SCAN": 6.68, "LAK": 6.22, "HSE06": 6.9}, "η": {"r²SCAN": 0.28, "LAK": 0.31, "HSE06": 0.28}}, {"nucleus": "¹¹⁵In of atom 32", "is": "a metal with a share of the trapped electrons", "neighbours": "O at 2.20, 2.27, 2.37 and 2.40 Å; nearest metal Ga at 3.19 Å", "from_the_defect_Å": 1.95, "in_the_perfect_film": "O at 2.11, 2.16, 2.18, 2.18 and 2.18 Å; nearest metal In at 3.28 Å", "moved_from_there_Å": 0.2, "s_electrons_gained_in_r²SCAN": 0.21, "in_the_perfect_film_in_r²SCAN": {"C_Q_MHz": 205, "η": 0.29}, "C_Q_MHz": {"r²SCAN": 160, "LAK": 165, "HSE06": 170}, "η": {"r²SCAN": 0.51, "LAK": 0.64, "HSE06": 0.58}}], "other_atoms_within_4_Å": {"columns": "the atom (and its neighbours), its distance from the defect in Å, C_Q in MHz in the perfect film in r²SCAN, the same here in r²SCAN, LAK and HSE06, and η here in r²SCAN", "rows": ["Ga 45 (4 O, was 5 O) 2.04 -11.4 14.1 13.5 14.6 0.48", "Ga 66 (4 O, was 5 O) 2.36 14.3 13.0 13.0 13.3 0.92", "In 25 (5 O) 2.87 -292 222 220 233 0.95", "O 152 (InGa3) 2.87 1.73 2.34 2.21 2.42 0.42", "O 86 (In2Ga) 2.90 4.15 5.24 4.96 5.38 0.90", "O 76 (In3) 3.03 4.49 4.38 4.02 4.74 0.57", "O 81 (InGa2) 3.04 4.10 4.99 4.69 5.17 0.24", "O 95 (InGa2) 3.12 5.75 5.97 5.54 6.23 0.74", "O 116 (In3) 3.13 3.30 4.41 4.08 4.63 0.67", "O 125 (In2Ga) 3.18 5.61 5.46 5.07 5.72 0.21", "In 15 (5 O) 3.40 -100 -106 -105 -111 0.86", "O 154 (In2Ga) 3.52 6.48 6.15 5.71 6.40 0.01", "O 87 (In3Ga) 3.59 3.75 -2.38 -2.24 -2.55 0.58", "Ga 42 (4 O) 3.66 -20.7 -20.2 -20.2 -21.3 0.59", "O 161 (In2Ga) 3.80 5.44 5.63 5.19 5.93 0.23", "O 88 (In2Ga2) 3.83 -3.17 -3.31 -3.24 -3.34 0.35", "Ga 64 (5 O) 3.83 7.7 10.7 10.7 11.2 0.39", "O 137 (Ga3) 3.86 4.59 4.93 4.64 5.05 0.20"]}, "run_times": ["r²SCAN ground state, with core levels and field gradients, in VASP, 2 runs (179 to 180 atoms): 676 to 792 s each on 16 vCPUs (AMD EPYC, Intel Xeon).", "LAK ground state, with core levels and field gradients, in VASP (179 atoms): 765 s on 16 vCPUs (Intel Xeon).", "HSE06 ground state, with core levels and field gradients, in VASP (179 atoms): 2,308 s on 16 vCPUs (AMD EPYC)."]}